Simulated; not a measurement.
{"formula": "Ag2GeO4", "space_group": "Fddd", "property": "orbital make-up of the electronic states", "method": {"name": "r²SCAN, with Löwdin's projections of the states", "program": "our DFT code", "known_error": "In our tests on 61 crystals, our DFT code and VASP agreed within 0.05 eV on a centre and 1 point on a share nine times in ten, but another choice of orbitals often changes a share by 10 to 60% of itself, and typically moves a centre by 0.1 eV, or by 0.3 for an early metal's d and 0.7 for a metal's p."}, "notes": ["Our DFT code projects the states on free atoms' orbitals, made orthogonal by Löwdin's method, and our own script averages over energy, so counts and shares are approximate.", "A shell's centre is the mean energy of the middle 80% of its filled states, over all its element's atoms, and its marks are the means around their 10% and 90% points. Its count includes its share of the bonds, so a formally empty shell has one too.", "What a shell has below the lowest energy that is counted, as in the 2s bands of N, O and F, is left out, so its count can be short.", "Energies are from the valence-band top, and states are counted down to −12 eV, or −17 for Ge 4s. A shell may have gaps between its marks, so its centre is a mean and needn't be a level. Weight in a distant band can pull a mark far out, and the centre too.", "The shares of the highest filled and the lowest empty state are means over any states that are degenerate with them. Those within 0.3 eV can differ, since a flatter band nearby can outweigh that state.", "The rest of the states lies in shells that aren't named, such as most elements' outer s, or in no orbital, as between the atoms. Most metals' empty p shells aren't projected on, so their neighbours' counts and shares take in part of that weight.", "The remaining notes are on the crystal's structure and ground state.", "r²SCAN can choose the wrong magnetic order, or give one to a crystal that really has none."], "caution": "The crystal's structure or ground state is in some doubt; see the notes after the results.", "structure": {"origin_choice": 2, "cell": {"a": 5.96, "b": 10.215, "c": 11.93}, "sites": [["Ag", "16f", 0.125, 0.4713, 0.125], ["Ge", "8a", 0.125, 0.125, 0.125], ["O", "32h", 0.0436, 0.266, 0.4531]], "relaxed_in": "r²SCAN", "starting_structure": "a calculated one from the Alexandria database"}, "values": {"filled_shells": {"Ag 4d": {"electrons_per_atom": 9.4, "centre_eV": -3.15, "lower_mark_eV": -5.3, "upper_mark_eV": -1.2}, "Ge 4s": {"electrons_per_atom": 0.5, "centre_eV": -7.72, "lower_mark_eV": -8.2, "upper_mark_eV": -4.1}, "Ge 4p": {"electrons_per_atom": 1.0, "centre_eV": -4.74, "lower_mark_eV": -6.1, "upper_mark_eV": -1.8}, "O 2p": {"electrons_per_atom": 5.0, "centre_eV": -3.39, "lower_mark_eV": -6.3, "upper_mark_eV": -0.9}}, "shares_within_0.3_eV_of_the_valence_band_top_percent": {"O 2p": 58, "Ag 4d": 36, "Ge 4p": 1, "the rest": 5}, "shares_within_0.3_eV_of_the_conduction_band_bottom_percent": {"O 2p": 46, "Ag 4d": 46, "Ge 4p": 2, "Ge 4s": 1, "the rest": 5}, "shares_of_the_highest_filled_state_percent": {"O 2p": 59, "Ag 4d": 35, "Ge 4p": 1, "the rest": 5}, "shares_of_the_lowest_empty_state_percent": {"Ag 4d": 49, "O 2p": 42, "Ge 4p": 2, "Ge 4s": 1, "the rest": 6}}, "ground_state": {"method": "r²SCAN", "program": "our DFT code", "energy_above_hull_meV_per_atom": 75, "magnetic_order": "antiferromagnetic"}, "notes_on_the_results": {"notes": ["The remaining notes are on the crystal's structure and ground state.", "Without a U, the gap in r²SCAN of a compound with moments on an open d shell can be several times too narrow."]}, "run_times": {"this_property": ["Our DFT code, r²SCAN single point with density of states (14 atoms, 6×6×6 k-mesh, 12×12×12 k-mesh for the density of states, spin-polarised): 1.8 min on 16 vCPUs (AMD EPYC)."]}}